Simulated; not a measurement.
{"formula": "Na4AgCl5", "space_group": "Immm", "property": "refractive index and optical absorption", "method": {"name": "r²SCAN by independent particles, moved to HSE06's gap, without excitons, local fields, phonons or spin–orbit coupling", "program": "dft", "known_error": "In our tests on 54 crystals with direct gaps over 1.2 eV, it missed the refractive index measured below the gap by 3% on average, while Abbe numbers were about a quarter too high, and absorption near the edge was often only half the measured."}, "notes": ["The onsets rest on HSE06's gap, which is too narrow in such halides, and leave out excitons, which lower a real edge and so take back part of that error. In our tests on five, that gap lay from 1.5 eV under the measured edge of absorption to 0.3 above it.", "The remaining notes are on the crystal's structure and ground state.", "r²SCAN puts Cu's and Ag's filled d levels too high, so such a compound's gap is typically 1 to 2 eV too narrow, and can close."], "values": {"refractive_index_at_long_wavelengths": 1.67, "electronic_permittivity": 2.78, "refractive_index_at_589_nm": 1.69, "refractive_index_at_589_nm_by_polarisation": {"along a": 1.68, "along b": 1.7, "along c": 1.68}, "birefringence_at_long_wavelengths": 0.016, "birefringence_at_589_nm": 0.02, "abbe_number": 42, "onset_of_direct_absorption_at_1_per_μm_eV": 5.45, "onset_above_band_gap_eV": 1.2, "onset_of_direct_absorption_at_10_per_μm_eV": 6.05, "direct_absorption_at_589_nm_per_μm": 0, "efficiency_of_an_ideal_solar_cell_0.5_μm_thick_by_direct_absorption_percent": 0.0}, "structure": {"cell": {"a": 3.966, "b": 5.591, "c": 19.746}, "sites": [["Na", "4i", 0, 0, 0.1998], ["Na", "4i", 0, 0, 0.401], ["Ag", "2a", 0, 0, 0], ["Cl", "2d", 0.5, 0, 0.5], ["Cl", "4j", 0.5, 0, 0.0993], ["Cl", "4j", 0.5, 0, 0.3002]], "relaxed_in": "r²SCAN", "starting_structure": "a calculated one from the Materials Project"}, "ground_state": {"method": "r²SCAN", "program": "dft", "energy_above_hull_meV_per_atom": 2, "magnetic_order": "none"}, "notes_on_the_results": {"notes": ["Every transition is moved up by 0.94 eV, which makes the least direct gap 4.68 eV, as in HSE06. The band gap in HSE06 is 4.25 eV, and without phonons nothing is absorbed between the two.", "The transition across r²SCAN's least direct gap, at Γ, is forbidden or nearly so: its Kane energy 2|p|²/m is under 0.01 eV. The first transition at that point whose mean Kane energy is 1 eV or more lies 1.30 eV higher.", "Direct absorption that is under 1 per μm, but can still matter in a thick piece, begins at the least direct gap of 4.68 eV.", "Some polarisation reaches 1 per μm at 5.43 eV, and at 5.94 eV all of them do, a spread of 0.51 eV. By axis, it is first reached at 5.94 eV along a, 5.43 eV along b and 5.78 eV along c.", "Up to 12 eV, the mean ε₂, smoothed by 0.1 eV, has peaks of 1.4 at 6.5 eV and 4.7 at 10.7 eV."]}, "run_times": {"this_property": ["HSE06 single point with band energies (10 atoms, 25 k-points, bands at 6 k-points): 11 s on 16 vCPUs (AMD EPYC).", "r²SCAN single point with independent-particle optics (10 atoms, 80 k-points, 40-point k-mesh for the optics, 87 bands, k·p interpolation between the k-points): 37 s on 4 vCPUs (AMD EPYC).", "r²SCAN single point with independent-particle optics (10 atoms, 80 k-points, 1 k-point for the optics, 22 empty bands): 11 s on 4 vCPUs (Intel Xeon).", "Together these used 6.1 vCPU-minutes."]}}